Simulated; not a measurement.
{"material": "amorphous In₉₀W₁₀ oxide", "nominal_atomic_percent": {"In": 33.96, "O": 62.26, "W": 3.77}, "how_its_cells_were_made": "The learned potential PET-MAD-S 1.6 cooled 6 melts of about 100 atoms (starting temperature 3000 to 3800 K) at 66 to 84 K/ps, with its pressure corrected to DFT's, to 45% of their starting temperature, and then to 300 K in a few ps. VASP, in r²SCAN+rVV10 without spin, then relaxed each glass's atoms and volume at 0 K. Springs kept the hot anions from pairing. So fast a quench leaves more disorder than a real glass has, and the composition may really crystallise or unmix.", "cell": "Number 3 of 6. One cell's values scatter about the glass's.", "atoms_in_the_cell": {"In": 34, "O": 63, "W": 4}, "structure": {"method": "A learned potential's quench, last relaxed in r²SCAN+rVV10 by our DFT code.", "cubic_cell_side_angstrom": 11.028, "positions_angstrom": {"In": [[1.44, 8.02, 9.81], [0.31, 9.73, 1.18], [6.68, 2.11, 10.03], [6.99, 9.31, 3.92], [8.64, 7.86, 1.21], [2.91, 3.91, 0.05], [4.28, 0.64, 4.98], [3.32, 0.25, 10.12], [10.29, 0.95, 4.54], [1.7, 9.63, 4.53], [0.78, 6.81, 6.88], [1.28, 6.73, 2.04], [10.86, 4.98, 10.46], [3.86, 5.8, 7.74], [9.42, 9.37, 6.19], [3.93, 7.23, 4.59], [7.16, 4.82, 8.17], [5.73, 4.13, 5.02], [1.22, 0.23, 7.54], [3.85, 9.06, 1.89], [9.1, 10.46, 9.67], [10.84, 3.52, 2.63], [0.34, 1.63, 10.59], [8.12, 4.43, 1.01], [1.81, 3.34, 7.85], [2.04, 1.17, 2.45], [3.53, 8.99, 7.39], [6.08, 9.6, 10.43], [8.28, 0.7, 1.66], [9.37, 7.4, 9.15], [6.62, 8.32, 7.24], [7.22, 0.62, 6.34], [4.76, 2.57, 7.63], [2.31, 3.94, 4.71]], "O": [[9.23, 4.26, 7.68], [2.07, 8.41, 0.72], [1.0, 2.33, 4.0], [4.56, 10.45, 0.53], [2.59, 7.27, 8.3], [6.99, 6.2, 1.22], [1.62, 5.6, 0.28], [7.84, 9.72, 2.02], [5.29, 9.27, 8.54], [0.29, 2.28, 6.89], [6.76, 4.5, 10.3], [2.16, 8.04, 5.8], [3.25, 10.71, 3.4], [7.95, 8.6, 10.32], [1.74, 0.22, 0.56], [4.47, 2.45, 0.65], [9.97, 3.56, 0.74], [7.36, 0.22, 10.62], [3.85, 2.37, 3.3], [5.2, 8.37, 3.37], [8.96, 1.73, 6.44], [0.17, 3.33, 9.24], [4.94, 1.2, 9.16], [4.34, 5.21, 0.88], [7.14, 2.49, 1.07], [10.59, 7.94, 2.04], [2.25, 9.86, 8.88], [8.51, 10.69, 4.78], [9.37, 1.95, 3.01], [7.76, 6.76, 8.04], [9.23, 6.15, 10.98], [0.52, 10.7, 3.1], [5.76, 2.04, 5.6], [6.17, 3.81, 2.99], [9.16, 4.98, 3.16], [0.15, 10.54, 5.81], [1.15, 5.02, 3.27], [10.51, 8.34, 7.53], [1.94, 5.07, 6.58], [10.53, 0.61, 8.7], [8.04, 10.11, 7.69], [4.79, 7.42, 6.5], [8.07, 7.36, 3.22], [7.87, 8.04, 5.53], [2.07, 1.56, 9.07], [8.88, 2.2, 9.5], [0.18, 6.33, 8.93], [2.51, 7.97, 3.21], [3.15, 2.57, 6.24], [5.81, 10.26, 5.58], [1.49, 2.78, 1.1], [3.41, 4.06, 9.03], [4.01, 5.16, 4.46], [5.29, 6.29, 9.28], [10.59, 8.91, 10.28], [10.24, 6.53, 5.28], [2.89, 10.69, 6.23], [10.01, 0.29, 0.5], [6.06, 0.83, 2.8], [6.86, 2.68, 8.02], [5.35, 4.58, 7.03], [5.15, 7.85, 0.4], [7.49, 5.24, 5.37]], "W": [[9.7, 2.55, 7.92], [8.7, 6.2, 4.44], [5.39, 2.37, 2.24], [5.58, 6.13, 0.02]]}}, "density": {"method": "The volume that VASP's r²SCAN+rVV10 gave after the learned potential's quench.", "known_error": "It was 4% from the measured density (root mean square) in 45 oxide glasses and dense films.", "g_per_cm3": 6.99}, "thermal_conductivity": {"method": "Calculated by the harmonic theory of Allen and Feldman, in r²SCAN+rVV10 without spin, by our plane-wave PAW DFT code. That relaxed the cell's atoms again at its volume, to 0.003 eV/Å, and found its force constants by perturbation theory, at 500 eV and Γ. They were interpolated to 4×4×4 wavevectors, with the long-ranged forces of the Born charges. A mode's diffusivity sums its couplings to the others by the heat flux, and we gave that sum's delta function a Gaussian's standard deviation of 0.99 meV, which is four spacings of the lower half of the modes. The modes have Bose–Einstein statistics, and the structure is frozen at every temperature. Anharmonicity, the long free paths of sound waves, any electrons' heat and a film's interfaces are left out.", "known_error": "It usually reads low, and it failed its check on films. For about 55 bulk oxide glasses at room temperature, it gave a median 0.8 of the measured value, and 0.65 to 1.1 for eight in ten. About a quarter of those were measured as diffusivities, which we multiplied by our own heat capacities. For 19 oxide and nitride films the median was 0.8 too, but that range was 0.5 to 1.6, and it predicted the changes between one laboratory's films no better than assuming none. In–Zn and In–Ga–Zn oxides read 0.45 to 0.75, and no oxide of Hf or Zr could be checked. Other temperatures are nearly unchecked, and the cold values can be much lower still, as Si₃N₄'s was at 100 K.", "at_300_k_w_per_m_k": 0.768, "along_x_y_and_z_at_300_k_w_per_m_k": [0.8, 0.767, 0.737], "by_temperature_w_per_m_k": {"100 K": 0.428, "150 K": 0.566, "200 K": 0.661, "250 K": 0.724, "300 K": 0.768, "400 K": 0.82, "500 K": 0.848, "600 K": 0.864}}, "dielectric_response": {"method": "Perturbation theory in r²SCAN+rVV10 by our DFT code, on a shifted 2×2×2 mesh, with the ions' part from the harmonic modes at Γ. One soft mode can dominate that part in a cell.", "known_error": "These weren't themselves checked against measurements. In 356 oxide cells both constants were a median 2% above those of a method in VASP, whose static constant erred by about 25% against measured oxides. That one was 1.6 to 1.8 times too high for five of nine films with much La or Zr, and only 0.4 to 0.6 of the four highest measured constants, those of Nb₂O₅, SrTa₂O₆, LaLuO₃ and a bismuth borate.", "electronic_dielectric_constant": 4.41, "static_dielectric_constant": 15.6, "mean_born_charges_e": {"In": 3.33, "O": -2.14, "W": 5.43}}, "run_times": ["r²SCAN+rVV10 relaxation, perturbation theory with a field and Allen–Feldman sums in our DFT code (101 atoms): 656 s on 16 vCPUs (AMD EPYC)."]}